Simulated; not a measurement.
{"formula": "KErO2", "space_group": "R-3m", "property": "Seebeck coefficient against doping and temperature", "of": {"carriers": "electrons"}, "method": {"name": "Boltzmann equation at a constant relaxation time, on HSE06's bands without spin–orbit coupling, as our own script fitted them to its levels and r²SCAN's", "program": "Our DFT code and BoltzTraP2 26.3.1", "known_error": "In our only tests with gaps over 1 eV in r²SCAN, on three oxides and TiCoSb, whose gaps reach 2.2 eV, it fell short of all 14 measured coefficients, typically by a third. Those tests were with spin–orbit coupling."}, "notes": ["BoltzTraP2 interpolated the bands from 346 k-points that symmetry leaves distinct, and misses further points near the edges by about 1 meV.", "Each mass is that of one parabolic band with as many electrons and the same conductivity or Seebeck coefficient.", "The values without an axis are for grains of all orientations side by side.", "While one sign of carrier conducts, the coefficient depends on how the relaxation time changes with energy, and not on its length. The second set of values has scattering in proportion to the density of states, which in doped crystals missed measurements by more, nearly always falling short, and sometimes had the wrong sign.", "The highest power factor is sought among the dopings of 10¹⁷ to 10²¹ per cm³ that give the coefficient the carriers' own sign, and leave the Fermi level within 0.5 eV of the gap.", "Doping only moves the Fermi level in the static crystal's bands, which is crude at 10²¹ per cm³. Phonon drag and polarons are left out, and whether the crystal can be so doped or so heated isn't calculated.", "The remaining notes are on the crystal's structure and ground state.", "Er is calculated as trivalent, with its 4f electrons held in the core, so their moment and levels are left out. Its PAW file is pslibrary's, regenerated with an added f projector that was set by agreement with VASP.", "The gap in r²SCAN is usually too narrow, but the 4f levels that are left out, above all Pr's and Tb's, can really lie inside a wide gap, and make the real one narrower still."], "caution": "Some of these results are doubtful; see the notes after them.", "values": {"net_doping_per_cm3": [1e+18, 1e+19, 1e+20, 1e+21], "seebeck_coefficient_microvolt_per_K": {"300 K": [-548, -352, -169, -48], "600 K": [-642, -445, -252, -92], "900 K": [-696, -498, -303, -128]}, "seebeck_coefficient_with_scattering_by_density_of_states_microvolt_per_K": {"300 K": [-493, -298, -126, -30], "600 K": [-590, -392, -204, -61], "900 K": [-645, -447, -253, -90]}, "seebeck_coefficient_by_axis_microvolt_per_K": {"a": {"300 K": [-548, -352, -169, -48], "600 K": [-643, -445, -252, -92], "900 K": [-697, -499, -303, -128]}, "c": {"300 K": [-548, -351, -168, -48], "600 K": [-642, -444, -251, -92], "900 K": [-696, -498, -303, -128]}}, "conductivity_over_relaxation_time_1e18_per_ohm_m_s": {"300 K": [0.044, 0.44, 4.4, 44], "600 K": [0.044, 0.44, 4.4, 43], "900 K": [0.044, 0.44, 4.4, 43]}, "conductivity_over_relaxation_time_by_axis_1e18_per_ohm_m_s": {"a": {"300 K": [0.044, 0.44, 4.5, 44], "600 K": [0.044, 0.44, 4.4, 44], "900 K": [0.044, 0.44, 4.4, 43]}, "c": {"300 K": [0.044, 0.44, 4.4, 43], "600 K": [0.044, 0.44, 4.4, 43], "900 K": [0.043, 0.43, 4.3, 42]}}, "fermi_level_above_the_conduction_band_bottom_eV": {"300 K": [-0.1, -0.04, 0.04, 0.23], "600 K": [-0.25, -0.13, 0.0, 0.22], "900 K": [-0.43, -0.25, -0.06, 0.2]}, "conductivity_mass_in_electron_masses": {"300 K": [0.64, 0.64, 0.63, 0.64], "600 K": [0.64, 0.64, 0.64, 0.65], "900 K": [0.64, 0.64, 0.64, 0.66]}, "seebeck_mass_in_electron_masses": {"300 K": [1.5, 1.5, 1.6, 1.6], "600 K": [1.6, 1.6, 1.6, 1.6], "900 K": [1.6, 1.6, 1.6, 1.6]}, "highest_power_factor_over_relaxation_time_1e10_W_per_m_K2_s": {"300 K": 13, "600 K": 39, "900 K": 70}, "doping_at_that_power_factor_per_cm3": {"300 K": 2e+20, "600 K": 5e+20, "900 K": 9e+20}, "seebeck_coefficient_at_that_power_factor_microvolt_per_K": {"300 K": -123, "600 K": -130, "900 K": -133}, "gap_of_these_bands_eV": 5.64}, "structure": {"cell": {"a": 3.409, "c": 18.545}, "sites": [["K", "3a", 0, 0, 0], ["Er", "3b", 0, 0, 0.5], ["O", "6c", 0, 0, 0.2282]], "relaxed_in": "r²SCAN", "starting_structure": "a calculated one from the Materials Project"}, "ground_state": {"method": "r²SCAN", "program": "our DFT code", "energy_above_hull_meV_per_atom": 0, "magnetic_order_without_4f_moments": "none"}, "notes_on_the_results": {"notes": ["The bands are r²SCAN's, corrected by a fit to HSE06's own levels at 62 k-points. Near the edges the fit misses a point that is left out of it by about 1 meV, on average.", "The bands have a gap of 5.64 eV, against a gap of 4.59 eV in r²SCAN. The 4f electrons of Er are held in the core. That leaves out their moments, which would scatter the carriers, and their levels, which may lie in the gap and trap them.", "Within 0.3 eV of their bottom, the conduction bands have minima at the zone-boundary point k = (0, 0.5, 1) (3 valleys) and at Γ (one valley, 0.05 eV higher). Here k is in the reciprocal axes of the conventional cell. Valleys with a barrier of under 15 meV between them count as one.", "These bands leave out spin–orbit coupling, which our DFT code can't give with the PAW files that we made to hold 4f in the core. It would change the coefficient wherever it splits or moves a band's edge. In VASP's r²SCAN, the bands have a gap of 4.55 eV with it, and a gap of 4.60 eV without.", "The remaining notes are on the crystal's structure and ground state.", "Learned potentials relaxed some other structures of this formula and put them higher, and DFT didn't calculate them, so one may still be lower."]}, "run_times": {"this_property": ["Our DFT code, r²SCAN single point with band energies, 5 runs (4 atoms, 196 k-points): from 4 s (bands at 14 k-points) to 14 s (bands at 199 k-points) on 4 vCPUs (AMD EPYC), summing to 34 s.", "Gaussian-process model of a hybrid's correction to the bands, 3 runs: 1 s each on 4 vCPUs (Intel Xeon), summing to 3 s.", "Our DFT code, HSE06 single point with band energies, 2 runs (4 atoms, 100 k-points, light settings): 59 s (bands at 20 k-points) and 1.9 min (bands at 28 k-points) on 16 vCPUs (AMD EPYC).", "BoltzTraP2, band interpolation and Boltzmann transport (4 atoms, 5 bands, 346 irreducible k-points): 8 s on 4 vCPUs (Intel Xeon).", "BoltzTraP2, band interpolation and search for valleys (4 atoms, 5 bands, 346 irreducible k-points): 5 s on 4 vCPUs (Intel Xeon).", "Together these used 49 vCPU-minutes."]}}